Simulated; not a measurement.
{"series": "Knocking Hf, kicked with all its shared ligands, off a rearranged form of bare monoclinic HfO₂(001), along the normal, after a modification (O replaced by S)", "what_changes": "the coverage, and with it the site", "about": "These values are gathered from the members' own records, and the series may have further members that aren't given here. A pair of members is compared in the methods that have both. The methods disagree on it if two put it in opposite orders, each by more than any stated margin, and it's otherwise too close to tell if one is within that margin. Signs are counted likewise. A percentage is null where the mean size is within the margin. Agreement between methods doesn't show that they're right.", "quantities": [{"quantity": "the least kick that takes it off, in eV", "methods_and_checks": ["Molecular dynamics in r²SCAN in VASP, on few k-points, with each threshold found to within 3%. Where surfaces are compared, each has one site, chosen for its few bonds to the host, and beside a foreign atom if any is. It needn't be the easiest site. A group's atoms all get the same velocity, and the threshold for a recoil of just one of them could be quite different. A sample was searched again in other functionals. Three thresholds in r²SCAN were checked against electron-beam damage. A threshold's largest part is the energy to free an atom, which was checked by 24 elements' cohesive energies, without zero-point or spin–orbit terms. In r²SCAN those are a mean of 0.36 eV (6%) off, and the differences between elements 0.51 eV (25%), of which 94% have the right sign. The three thresholds meet the marks that were set beforehand, and those differences miss theirs, of 20%. Neither check has a surface of this sort, so it's unchecked."], "members": [{"member": "3 in the cell, or 2.8 per nm²: HfS₂ from atom 87, with 7 bonds to Hf and O", "note": "HfOS leaves. After a weaker kick it comes back while moving fast sideways, and might then bounce off. Its own record lists doubts.", "r²SCAN": 18.7}, {"member": "9 in the cell, or 8.5 per nm²: HfS₄ from atom 81, with 9 bonds to Hf and O", "note": "HfS₂ leaves. Its own record lists doubts.", "r²SCAN": 16.9}]}, {"quantity": "the frozen removal energy, in eV", "methods_and_checks": ["In VASP, on few k-points. The energy to take the kicked atoms far away with every atom frozen, theirs and the slab's, as single points on the r²SCAN structure. The slab and the free atoms are each neutral, and each the lowest that a few starting spins led to. The other methods start from r²SCAN's electronic states, and only rVV10 has long-range dispersion. Nothing relaxes, so it's more than a desorption energy. It can't be measured."], "members": [{"member": "3 in the cell, or 2.8 per nm²: HfS₂ from atom 87, with 7 bonds to Hf and O", "note": "Its own record lists doubts.", "r²SCAN": 21.97, "r²SCAN+rVV10": 22.57, "PBEsol": 21.45, "RPBE": 18.85, "HSE06": 21.85}, {"member": "9 in the cell, or 8.5 per nm²: HfS₄ from atom 81, with 9 bonds to Hf and O", "note": "Its own record lists doubts.", "r²SCAN": 20.45, "r²SCAN+rVV10": 21.37, "PBEsol": 20.18, "RPBE": 17.06, "HSE06": 20.37}], "agreement": {"margin": 0.1, "all methods": {"on_each_member's_sign": {"agree": 2, "disagree": 0}, "on_each_pair's_order": {"agree": 1, "disagree": 0}}, "r²SCAN+rVV10 against r²SCAN": {"on_each_member's_sign": {"agree": 2, "disagree": 0}, "on_each_pair's_order": {"agree": 1, "disagree": 0}, "mean_difference": 0.76, "mean_absolute_difference_as_percent_of_the_mean_size": 3.6, "mean_absolute_difference_in_changes_between_members_as_percent_of_their_mean_size": 21.1}, "PBEsol against r²SCAN": {"on_each_member's_sign": {"agree": 2, "disagree": 0}, "on_each_pair's_order": {"agree": 1, "disagree": 0}, "mean_difference": -0.395, "mean_absolute_difference_as_percent_of_the_mean_size": 1.9, "mean_absolute_difference_in_changes_between_members_as_percent_of_their_mean_size": 16.4}, "RPBE against r²SCAN": {"on_each_member's_sign": {"agree": 2, "disagree": 0}, "on_each_pair's_order": {"agree": 1, "disagree": 0}, "mean_difference": -3.25, "mean_absolute_difference_as_percent_of_the_mean_size": 15.3, "mean_absolute_difference_in_changes_between_members_as_percent_of_their_mean_size": 17.8}, "HSE06 against r²SCAN": {"on_each_member's_sign": {"agree": 2, "disagree": 0}, "on_each_pair's_order": {"agree": 1, "disagree": 0}, "mean_difference": -0.1, "mean_absolute_difference_as_percent_of_the_mean_size": 0.5, "mean_absolute_difference_in_changes_between_members_as_percent_of_their_mean_size": 2.6}}}]}